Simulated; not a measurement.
{"formula": "TiNb2Rh3", "space_group": "Cmmm", "property": "optical response and colour of a metal", "method": {"name": "r²SCAN", "program": "dft", "known_error": "In our tests on 21 metals, its reflectance near 633 nm missed the measured one by 4 percentage points in the median, but by 19 to 28 in copper, TiN and AuAl₂, and in an earlier test by 38 in VN."}, "notes": ["The spectrum is that of independent particles, without local fields or spin–orbit coupling. The free electrons' damping isn't calculated, but taken as 0.1 eV. The transitions between bands are smeared by 0.1 eV, and their lifetimes, which would smooth peaks and dips, are left out.", "A reflectance is a flat surface's at normal incidence, and the colour is that of its mirror reflection in daylight. They and ε are means over polarisations. The film is free-standing and has that mean ε, and the sunlight is AM1.5G. The sphere is far smaller than the wavelength, and a value for a range is a mean over photon energy.", "The lowest plasmon is taken as the first energy at which ε₁ rises through zero with an ε₂ under 2, or under 5 if that zero is sharp. The strongest peak of energy loss can lie far higher. Over 8 eV ε₁ often grazes zero, so the plasmon can be many eV wide, and another zero could have counted. Its energy hasn't been tested against measurement."], "values": {"unscreened_plasma_energy_of_free_electrons_eV": 4.64, "least_unscreened_plasma_energy_over_polarisations_eV": 3.19, "polarisation_of_plasmon_and_onset": "along b", "lowest_plasmon_eV": 9.77, "interband_onset_eV": null, "reflectance_percent": {"450 nm": 56, "550 nm": 57, "633 nm": 58, "650 nm": 58}, "permittivity_at_633_nm": {"ε1": 1.3, "ε2": 29}, "interband_ε2": {"0.5 eV": 69, "0.75 eV": 63, "1 eV": 60, "1.25 eV": 33, "1.5 eV": 29, "2 eV": 29, "3 eV": 23, "5 eV": 15}, "colour_CIELAB": {"L*": 80, "a*": 0, "b*": 1, "C*": 1}, "sunlight_absorbed_by_an_opaque_piece_percent": 37, "daylight_through_a_10_nm_film_percent": 15, "width_of_hyperbolic_range_eV": 0.0, "absorption_of_a_small_sphere_in_water_um2_per_um3": {"400 to 700 nm": 9.9, "700 to 1350 nm": 4.2}, "mean_interband_ε2_from_800_to_2500_nm": 50}, "structure": {"cell": {"a": 4.108, "b": 12.331, "c": 7.299}, "sites": [["Ti", "4i", 0, 0.3314, 0], ["Nb", "2a", 0, 0, 0], ["Nb", "2d", 0, 0, 0.5], ["Nb", "4j", 0, 0.3334, 0.5], ["Rh", "4l", 0, 0.5, 0.2313], ["Rh", "8n", 0, 0.1674, 0.2287]], "relaxed_in": "r²SCAN", "starting_structure": "a calculated one from the Alexandria database"}, "ground_state": {"method": "r²SCAN", "program": "dft", "energy_above_hull_meV_per_atom": 49, "magnetic_order": "none"}, "notes_on_the_results": {"notes": ["The free electrons' plasma energy is 4.64 eV (5.2 along a, 5.2 along b and 3.2 along c). The plasmon is given for light polarised along b, where the crystal conducts best. That polarisation's ε₁ first rises through zero at 1.42 eV, but with an ε₂ of 33 that is too damped to count as a plasmon. The lowest zero that is sharp, or has little loss, is the plasmon at 9.77 eV.", "For light polarised along b, the ε₂ of the transitions between bands is already over 1 at 0.3 eV, the lowest energy that is looked at, so no onset is given. A clear window, in which it stays under 1 just above the plasmon, is looked for only where the plasmon lies under 5 eV.", "At 633 nm, by axis, ε is 0.72 + 35i along a, 0.81 + 35i along b and 2.3 + 17i along c. Depending on the polarisation, it reflects 62% along a, 62% along b and 49% along c, a contrast of 13 points.", "The absorption of a small sphere of it in water has no strong, clear peak between 0.5 and 5 eV, but rises to 33 μm² per μm³ by 5 eV. The sphere's plasmon needs ε₁ near −3.5 and a small ε₂.", "From 2.07 eV to 4.15 eV, ε₁ is negative for one polarisation and positive for another, and that is the widest of several such stretches. But to count as hyperbolic it has to be larger in size than ε₂ in both, and no such range is 0.05 eV wide. Within that stretch it comes nearest at 3.72 eV, where ε is −5.2 + 17i along a, −5.0 + 17i along b and 6.9 + 22i along c."]}, "run_times": {"this_property": ["r²SCAN single point with independent-particle optics (12 atoms, 324 k-points, 208 bands, k·p interpolation between the k-points): 7.8 min on 4 vCPUs (Intel Xeon)."]}}